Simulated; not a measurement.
{"formula": "La6Mg5Ga", "space_group": "Cmmm", "property": "orbital make-up of the electronic states", "method": {"name": "r²SCAN, with Löwdin's projections of the states", "program": "our DFT code", "known_error": "In our tests on 61 crystals, our DFT code and VASP agreed within 0.05 eV on a centre and 1 point on a share nine times in ten, but another choice of orbitals often changes a share by 10 to 60% of itself, and typically moves a centre by 0.1 eV, or by 0.3 for an early metal's d and 0.7 for a metal's p."}, "notes": ["Our DFT code projects the states on free atoms' orbitals, made orthogonal by Löwdin's method, and our own script averages over energy, so counts and shares are approximate.", "A shell's centre is the mean energy of the middle 80% of its filled states, over all its element's atoms, and its marks are the means around their 10% and 90% points. Its count includes its share of the bonds, so a formally empty shell has one too.", "Energies are from the Fermi level, and states are counted down to −12 eV, or −17 for La 5d, Ga 4s and Ga 4p. A shell may have gaps between its marks, so its centre is a mean and needn't be a level. Weight in a distant band can pull a mark far out, and the centre too.", "Densities of states are of both spins, and are converged to about 5%, except beside narrow peaks and in dips. Those at the Fermi level are averaged over about 0.1 eV, so beside a steep edge they take in its tail.", "The rest of the states lies in shells that aren't named, such as most elements' outer s, or in no orbital, as between the atoms. Most metals' empty p shells aren't projected on, so their neighbours' counts and shares take in part of that weight.", "The d shell of La is wide enough to take in part of the neighbours' states, so its weight in the filled states and at the Fermi level can be too high.", "The f shell of La is empty in the free atom, so its count is mixed in from other states, and its weight in the filled states and at the Fermi level depends much on the projection."], "structure": {"cell": {"a": 5.546, "b": 16.669, "c": 7.933}, "sites": [["La", "4k", 0, 0, 0.2667], ["La", "8n", 0, 0.3397, 0.259], ["Mg", "2b", 0.5, 0, 0], ["Mg", "4i", 0, 0.1687, 0], ["Mg", "4j", 0, 0.1742, 0.5], ["Ga", "2c", 0.5, 0, 0.5]], "relaxed_in": "r²SCAN", "starting_structure": "a calculated one from the Alexandria database"}, "values": {"filled_shells": {"La 5d": {"electrons_per_atom": 2.6, "centre_eV": -1.19, "lower_mark_eV": -2.9, "upper_mark_eV": -0.2}, "La 4f": {"electrons_per_atom": 0.1, "centre_eV": -0.69, "lower_mark_eV": -2.0, "upper_mark_eV": -0.1}, "Ga 4s": {"electrons_per_atom": 1.3, "centre_eV": -5.87, "lower_mark_eV": -6.1, "upper_mark_eV": -4.5}, "Ga 4p": {"electrons_per_atom": 2.2, "centre_eV": -1.35, "lower_mark_eV": -2.7, "upper_mark_eV": -0.4}}, "states_at_the_fermi_level_per_eV_per_atom": 0.97, "mean_states_per_eV_per_atom_in_ranges_from_the_fermi_level": {"−1.5 to 0 eV": 0.9, "−0.3 to 0 eV": 0.95, "0 to 0.3 eV": 0.96, "0 to 1.5 eV": 1.1}, "shares_at_the_fermi_level_percent": {"La 5d": 71, "La 4f": 6, "Ga 4p": 6, "the rest": 16}, "states_at_the_fermi_level_per_eV_per_atom_of_its_element": {"La 5d": 1.38, "La 4f": 0.13, "Ga 4s": 0.022, "Ga 4p": 0.68}}, "ground_state": {"method": "r²SCAN", "program": "our DFT code", "energy_above_hull_meV_per_atom": 19, "magnetic_order": "none"}, "notes_on_the_results": {"notes": ["Within 1.5 eV of the Fermi level the density of states, per eV and atom and averaged over about 0.1 eV, is highest (1.74) at +1.00 eV. Within 1.5 eV of the Fermi level it is lowest (0.32) at +0.55 eV."]}, "run_times": {"this_property": ["Our DFT code, r²SCAN single point with density of states (12 atoms, 245 k-points, 1,521-point k-mesh for the density of states): 50 s on 16 vCPUs (AMD EPYC)."]}}